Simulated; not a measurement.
{"series": "K in the voids of amorphous Ti–Si–N with 43 to 50% N", "what_changes": "the share of Si", "about": "These values are gathered from the members' own records, and the series may have further members that aren't given here. A pair of members is compared in the methods that have both. The methods disagree on it if two put it in opposite orders, each by more than any stated margin, and it's otherwise too close to tell if one is within that margin. Signs are counted likewise. A percentage is null where the mean size is within the margin. Agreement between methods doesn't show that they're right.", "quantities": [{"quantity": "the mean solution energy of an extra atom that was put into a void, against its element, in eV", "methods_and_checks": ["Plane-wave PAW DFT, on paths that a learned potential proposed, in cells of 100 to 120 atoms that learned potentials quenched. The other methods are single points on them, and PBEsol's and RPBE's are scaled to their own volumes. This missed its check. It rests on three loose measurements of Cu's activation energy, with a mark of 25% on average. The last probably includes the energy of solution, and our mean top over the element is 58% under it. We found no value that we could use for amorphous Ta–N, Ta–Si–N, Ti–Si–N, W–N or a carbide. In 32 scored cases in metallic glasses the same barrier was on average 53% off, and too low in all. So these single hops' barriers and rates shouldn't be taken for those of long-range diffusion. No solution energy was checked. Sites differ, so in nitrides and carbides a case's mean solution energy has a standard error of about 0.24 eV (34% of its typical size), and its mean barrier one of 0.23 eV (18%). In other hosts those are 0.16 eV (26%) and 0.18 eV (16%)."], "members": [{"member": "amorphous TiN", "note": "Its record has doubts on 3 of 4 places.", "r²SCAN": 2.75, "PBEsol": 2.42, "RPBE": 3.01}, {"member": "amorphous Ti₄₂Si₈N₅₀", "note": "Its record has doubts on 1 of 6 places.", "r²SCAN": 0.89, "PBEsol": 0.58, "RPBE": 1.33}, {"member": "amorphous Ti₃₅Si₂₂N₄₃"}]}, {"quantity": "the mean barrier of the lowest single hop that was found from where it came to rest, in eV", "methods_and_checks": ["Plane-wave PAW DFT, on paths that a learned potential proposed, in cells of 100 to 120 atoms that learned potentials quenched. The other methods are single points on them, and PBEsol's and RPBE's are scaled to their own volumes. This missed its check. It rests on three loose measurements of Cu's activation energy, with a mark of 25% on average. The last probably includes the energy of solution, and our mean top over the element is 58% under it. We found no value that we could use for amorphous Ta–N, Ta–Si–N, Ti–Si–N, W–N or a carbide. In 32 scored cases in metallic glasses the same barrier was on average 53% off, and too low in all. So these single hops' barriers and rates shouldn't be taken for those of long-range diffusion. No solution energy was checked. Sites differ, so in nitrides and carbides a case's mean solution energy has a standard error of about 0.24 eV (34% of its typical size), and its mean barrier one of 0.23 eV (18%). In other hosts those are 0.16 eV (26%) and 0.18 eV (16%)."], "members": [{"member": "amorphous TiN", "note": "Its record has doubts on 3 of 4 places.", "r²SCAN": 2.08, "PBEsol": 2.1, "RPBE": 2.02}, {"member": "amorphous Ti₄₂Si₈N₅₀", "note": "Its record has doubts on 1 of 6 places.", "r²SCAN": 2.71, "PBEsol": 2.63, "RPBE": 2.48}, {"member": "amorphous Ti₃₅Si₂₂N₄₃"}]}, {"quantity": "the mean energy at that hop's top, against the guest's element, in eV", "methods_and_checks": ["Plane-wave PAW DFT, on paths that a learned potential proposed, in cells of 100 to 120 atoms that learned potentials quenched. The other methods are single points on them, and PBEsol's and RPBE's are scaled to their own volumes. This missed its check. It rests on three loose measurements of Cu's activation energy, with a mark of 25% on average. The last probably includes the energy of solution, and our mean top over the element is 58% under it. We found no value that we could use for amorphous Ta–N, Ta–Si–N, Ti–Si–N, W–N or a carbide. In 32 scored cases in metallic glasses the same barrier was on average 53% off, and too low in all. So these single hops' barriers and rates shouldn't be taken for those of long-range diffusion. No solution energy was checked. Sites differ, so in nitrides and carbides a case's mean solution energy has a standard error of about 0.24 eV (34% of its typical size), and its mean barrier one of 0.23 eV (18%). In other hosts those are 0.16 eV (26%) and 0.18 eV (16%)."], "members": [{"member": "amorphous TiN", "note": "Its record has doubts on 3 of 4 places.", "r²SCAN": 4.83, "PBEsol": 4.52, "RPBE": 5.02}, {"member": "amorphous Ti₄₂Si₈N₅₀", "note": "Its record has doubts on 1 of 6 places.", "r²SCAN": 3.61, "PBEsol": 3.21, "RPBE": 3.81}, {"member": "amorphous Ti₃₅Si₂₂N₄₃"}]}]}